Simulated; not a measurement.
{"formula": "Mg2MnSc3S8", "space_group": "C2/m", "property": "dielectric response", "method": {"name": "PBEsol+U (U = 3.9 eV on Mn) perturbation theory, at 0 K", "program": "dft", "known_error": "In our tests of PBEsol on magnetic insulators, nearly all with a U, the electronic permittivity was typically 17% above the measured one (17 crystals, whose mean errors ran from 5 to 40%), and the static one typically 15% off, mostly too high, and at worst by about 43% (19, many measured at room temperature)."}, "notes": ["The remaining notes are on the crystal's structure and ground state.", "r²SCAN can choose the wrong magnetic order, or give one to a crystal that really has none."], "caution": "The crystal's structure or ground state is in some doubt; see the notes after the results.", "structure": {"cell": {"a": 13.059, "b": 7.425, "c": 7.379, "beta": 124.17}, "sites": [["Mg", "4i", 0.3777, 0, 0.6321], ["Mn", "2a", 0, 0, 0], ["Sc", "2c", 0, 0, 0.5], ["Sc", "4e", 0.25, 0.25, 0], ["S", "4i", 0.2372, 0, 0.748], ["S", "4i", 0.2495, 0, 0.2358], ["S", "8j", 0.009, 0.2274, 0.7747]], "relaxed_in": "r²SCAN", "starting_structure": "a calculated one from the Materials Project"}, "values": {"static_permittivity": null, "electronic_permittivity": null, "ionic_permittivity": null, "refractive_index": null, "principal_refractive_indices": null, "birefringence": null, "reflectance_below_the_gap": null, "electronic_polarisability_Å3_per_formula_unit": null, "static_permittivity_tensor": null, "electronic_permittivity_tensor": null, "born_charges_e": null, "infrared_active_frequencies_cm-1": null, "permittivity_that_each_adds": null, "other_optical_frequencies_cm-1": null, "highest_polar_longitudinal_frequency_cm-1": null}, "ground_state": {"method": "r²SCAN", "program": "dft", "energy_above_hull_meV_per_atom": 33, "magnetic_order": "ferromagnetic"}, "notes_on_the_results": {"notes": ["No permittivity is given. In r²SCAN the gap is under 0.3 eV, so the crystal was relaxed again in PBEsol+U, with a U of 3.9 eV on Mn. These results are for that crystal, and the structure that is given is the one from which it began. The new cell is 1.4% smaller. In PBEsol+U the crystal has no gap, so it screens a steady field completely.", "The remaining notes are on the crystal's structure and ground state.", "The crystal's relaxation began in space group R-3m with 14 atoms in the primitive cell, and didn't keep that symmetry.", "Calculated moments can open a gap as narrow as this crystal's in one that is really a metal, as r²SCAN's do in TaSe₂, though a real gap may also be wider."]}, "run_times": {"this_property": ["r²SCAN+U single point, 4 runs (28 atoms, spin-polarised): from 6 s (18 k-points) to 65 s (120 k-points) on 16 vCPUs, summing to 1.8 min.", "r²SCAN+U search for the lowest filling of the orbitals (28 atoms, 4 k-points, spin-polarised, light settings): 30 s on 4 vCPUs (Intel Xeon).", "r²SCAN+U relaxation (28 atoms, 32 k-points, spin-polarised, 5 steps): 22 s on 16 vCPUs (AMD EPYC).", "PBEsol+U single point, 2 runs (28 atoms, 18 k-points, spin-polarised): 28 to 41 s each on 4 vCPUs (Intel Xeon).", "PBEsol+U single point, 2 runs (spin-polarised): 37 s (14 atoms, 300 k-points) and 2.3 min (28 atoms, 192 k-points) on 16 vCPUs (Intel Xeon).", "PBEsol+U search for the lowest filling of the orbitals (28 atoms, 4 k-points, spin-polarised, light settings): 18 s on 4 vCPUs (Intel Xeon).", "PBEsol+U relaxation, 2 runs (28 atoms, spin-polarised): 15 s (64 k-points, 2 steps) and 18 s (32 k-points, 5 steps) on 16 vCPUs (AMD EPYC).", "PBEsol+U single point with band energies, 3 runs (14 atoms, 300 k-points, spin-polarised): from 11 s (bands at 30 k-points) to 25 s (bands at 51 k-points) on 16 vCPUs, summing to 61 s.", "Together these used 1.9 vCPU-hours."]}}